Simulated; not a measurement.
{"formula": "SrMoO4", "space_group": "P2_1/c", "property": "point defect", "of": {"defect": "F on O's site", "site": ["O", "4e", 0.3373, 0.6043, 0.0128]}, "method": {"name": "r²SCAN supercell at one k-point, searched from several starting structures in PBEsol, corrected for its size, and set against HSE06's band edges", "program": "VASP 6.6.1, with our DFT code for the band edges and the permittivity, our DFT code for the search for higher spins, and pydefect 0.10.1 for the correction"}, "notes": ["The remaining notes are on the crystal's structure and ground state.", "In a wide-gap oxide of Ti, V, Nb, Ta, Mo or W, the gap in r²SCAN is typically 0 to 15% below the measured edge of absorption, by our tests."], "caution": "Some of these results are doubtful; see the notes after them.", "structure": {"cell": {"a": 7.088, "b": 7.521, "c": 8.726, "beta": 126.66}, "sites": [["Sr", "4e", 0.1727, 0.1522, 0.2731], ["Mo", "4e", 0.3152, 0.6653, 0.1965], ["O", "4e", 0.1239, 0.6498, 0.6116], ["O", "4e", 0.1845, 0.0025, 0.7486], ["O", "4e", 0.3373, 0.6043, 0.0128], ["O", "4e", 0.392, 0.2188, 0.113]], "relaxed_in": "r²SCAN", "starting_structure": "a guess, made by putting other elements into another crystal's structure, and relaxing or resizing it with learned potentials"}, "values": {"host_band_gap_eV": 5.74, "stable_charges": [1, 0], "further_charges_may_be_stable": true, "transition_levels": [{"charges": "+1/0", "above_valence_band_eV": 4.17, "below_conduction_band_eV": 1.58}], "formation_energy_with_fermi_level_at_valence_band_top_eV": {"+1": -2.53, "0": 1.64}, "formation_energy_with_fermi_level_in_mid_gap_eV": 0.34, "growth_for_these_energies": {"favours_the_defect": "most", "chemical_potentials_from_elements_at_0_K_eV": {"F": -3.49, "O": -2.12}, "in_equilibrium_with": ["solid SrF₂ from the Materials Project", "solid MoO₂ from the Materials Project"]}, "unpaired_electrons": {"+1": 0, "0": 1}, "capture_of_a_carrier": {"charge_before": 0, "captures": "hole", "zero_phonon_line_eV": 4.17, "relaxation_energy_eV": 1.15, "mean_phonon_energy_meV": 68, "huang_rhys_factor": null, "classical_barrier_to_nonradiative_capture_eV": 1.98, "emission_peak_if_radiative_eV": 3.01, "emission_width_at_300_K_eV": 0.71}}, "ground_state": {"method": "r²SCAN", "program": "our DFT code", "energy_above_hull_meV_per_atom": 53, "magnetic_order": "none"}, "notes_on_the_results": {"notes": ["Charges from +1 to −3 were calculated, in a supercell of 72 atoms whose images lie 10.3 Å apart. There, at one mean-value k-point, away from Γ, VASP relaxed 18 defect structures with PBEsol, and then, with r²SCAN, the best at each charge that the defect held. A relaxation stops, often at its first step in the second functional, once it is predicted to gain under 4 meV more in the first or 8 meV in the second, and that gain is counted. One that runs out of steps may have up to 50 meV left. The size correction (after Kumagai and Oba) uses a static permittivity of 7.6 to 11.5 by axis. Of three sites it is on the one that is lowest at a charge of +1, by 0.18 and 0.24 eV in PBEsol. Its other charges were started only there, and on another site its levels may differ. Of the four sites that O has, only three were calculated.", "Aligned by the mean electrostatic potential, HSE06's valence-band top lies 0.71 eV below r²SCAN's, and its conduction-band bottom 0.40 eV above r²SCAN's, whose gap is 4.64 eV with the supercell's settings. Unless it is said below, a deep level stays put while those edges move, so its depth changes by that edge's shift.", "At a charge of +1, it has 1 Mo at 2.01 Å and 2 Sr at 2.64 to 2.74 Å, where O had 1 Mo at 1.76 Å and 2 Sr at 2.56 to 2.82 Å, and lies 0.4 Å off the site, and 3 O atoms have moved 0.6 to 0.8 Å towards the defect's site. At a charge of 0, with one unpaired electron and 75% of the atoms' spin on one Mo, it has 1 Mo at 2.08 Å and 2 Sr at 2.55 to 2.72 Å, where O had 1 Mo at 1.76 Å and 2 Sr at 2.56 to 2.82 Å, and lies 0.3 Å off the site. At a charge of −1, with two unpaired electrons and 83% of the atoms' spin on two Mo, it has 1 Mo at 2.11 Å and 2 Sr at 2.54 to 2.69 Å, where O had 1 Mo at 1.76 Å and 2 Sr at 2.56 to 2.82 Å, and lies 0.3 Å off the site. At a charge of −2, with one unpaired electron and 62% of the atoms' spin on one Mo, it has 1 Mo at 2.18 Å and 2 Sr at 2.48 to 2.61 Å, where O had 1 Mo at 1.76 Å and 1 Sr at 2.56 Å, and one O atom has moved 0.8 Å towards the defect's site.", "Where a closed shell's last filled and first empty orbitals lay close in energy and were at least partly localised, our DFT code relaxed it in r²SCAN both without spin and as a triplet. For the charge of −1, where they lay 0.77 eV apart, the triplet was then relaxed in VASP too, and there it lies 0.25 eV lower than the closed shell, and so takes its place. No state with opposed spins and no net moment was sought.", "At a charge of 0 the defect can capture a hole from the valence-band top, which frees 4.17 eV. The atoms then move, by 15.3 amu^½ Å in mass-weighted distance, and give 1.15 eV to phonons, so the emission peaks at 3.01 eV. Of that relaxation, 0.25 eV is the correction for the cell's size, mostly for the ions' polarisation beyond it. The motion and its forces are only those within the cell. By the forces that set off that motion, the phonons' mean energy is 68 meV, and so the Huang–Rhys factor is 17. That makes the band 0.66 eV wide at half its height in the cold, and 0.71 eV at 300 K. The two states' parabolas cross 2.0 eV up, which is the classical barrier to capture without light. Any error in HSE06's gap passes into these energies. Stiff modes rule the phonons' mean energy, and far softer ones the atoms' motion, so that Huang–Rhys factor can't be trusted. The hole is taken from its band's edge, though by this method it first traps itself in this crystal, by 0.77 eV, which would lower the zero-phonon line by as much. In our tests in GaN, this method's emission peaks were 0.15 to 0.9 eV too low.", "A charge more negative than −1 would be unusual for this defect, and isn't counted. Its last electrons may be trapped on the host's atoms beside it. At a charge of −1, but for the move of the conduction-band bottom to HSE06's, electrons are bound hardly more deeply than in the perfect crystal, if at all, and may lie on the host. So that charge isn't counted. Whether a charge more negative than 0 is stable isn't known, since that turns on an energy that this method can't give.", "These numbers aren't settled, and are only for information. With the Fermi level at the valence-band top, the formation energy came out at 6.42 eV at a charge of −1 and 11.96 eV at −2. Counted from the valence-band top, the runs put the level (0/−1) at 4.79 eV and the level (−1/−2) at 5.54 eV.", "F₂ and O₂ are taken as no richer than at 1000 K and 1 bar, and all else is at 0 K. With the Fermi level less than 2.53 eV above the valence-band top its energy is below zero, so it would form until it had pushed the Fermi level back. The supercell's shape and volume were held, and the strain around this F reaches its images, so the formation energies may be too high or too low.", "Each charge's spin was chosen at a k-point that splits degenerate levels, and in PBEsol unless another came close there or a triplet was run as above, so a higher one may be the true one. Only the nearest neighbours are listed, so longer bonds may be left out. In such a compound of Mo, HSE06's gap may be too wide as well as too narrow, and the levels' depths err with it. The edges' error also passes into the formation energies of charged states, and of those with a shallow or localised carrier.", "The remaining notes are on the crystal's structure and ground state.", "The crystal lies 53 meV per atom above another structure of this formula, one from the Materials Project in space group I4_1/a."], "on_the_method": {"known_error": "Twenty donors' levels were 0.15 eV from measured ones on average, but the seven deeper than 0.1 eV were 0.4 off and the worst 1.4; formation energies were 0.5 eV off for Schottky and Frenkel pairs, nearly all in halides, and a like calculation of neutral oxygen vacancies was 0.8 eV off."}}, "run_times": {"this_property": ["Our DFT code, r²SCAN single point (24 atoms, 30 k-points): 12 s on 4 vCPUs (AMD EPYC).", "Our DFT code, HSE06 single point with band energies (24 atoms, 20 k-points, bands at 5 k-points): 2.6 min on 16 vCPUs (AMD EPYC).", "Our DFT code, r²SCAN single point with band energies (24 atoms, 48 k-points, bands at 4 k-points): 15 s on 4 vCPUs (AMD EPYC).", "Our DFT code, r²SCAN DFPT Γ-point phonons, permittivity and Born charges with their ground state (24 atoms, 30 k-points, further k-points of its own for the field's response): 71 s on 16 vCPUs (AMD EPYC).", "pydefect, finite-size charge corrections, 22 runs: 2 to 3 s each on 4 vCPUs, summing to 56 s.", "Our DFT code, r²SCAN relaxation of a supercell's atoms, to compare its spins, 2 runs (72 atoms, 1 k-point): 83 s (2 steps) and 11 min (spin-polarised, 12 steps) on 4 vCPUs (Intel Xeon).", "Its runs, timed or not, include those on the perfect crystal, and any on an element, but not those behind its hull of competing phases."]}}